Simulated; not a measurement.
{"material": "amorphous SiO₂/largely crystalline HfO₂ with an oxide layer of 50% Ce and 50% Po", "family": "dipole layers between amorphous silica and largely crystalline hafnia", "design": {"dopant": "Ce", "codopant": "Po", "share": 50}, "added_cations_1e14_per_cm2": {"Ce": 3.63, "Po": 3.63}, "method": "Learned potentials made this structure. NEP89 quenched the two films, and PET-MAD relaxed them, and then, with every mass set to 25 u, melted the middle of the stack at 5000 K, held it at 3200 K for 4.5 ps, cooled it to 1400 K in 9 ps and then to 100 K, and relaxed it. r²SCAN at 500 eV (PAW, Γ point, dipole correction) then relaxed it for up to 12 steps, towards 0.12 eV/Å. Atoms tagged 0 stayed where the potentials put them, and those tagged 2 moved as one body. The undoped stacks' and crystalline oxides' values were calculated beforehand in the DFT code, with the same PAW files. A threshold shift is the vacuum step of a blank, which is the same stack with a layer of HfO₂, less this stack's.", "check_against_measurements": "This method missed its check: for six elements, differences between mean shifts were 0.32 V off, where 0.25 was allowed and predicting no change gives 0.44. That supports a large change's direction, and not its size. The other quantities are unchecked. No measured shift was compared for Ce. No measured shift was compared for Po.", "limits": "There is no silicon channel, gate metal or fixed charge, and the layer was put at the interface by hand. The potentials have no explicit long-range electrostatics. PET-MAD's energies favour large dipoles more than r²SCAN's do, so it probably exaggerates differences between layers. The slab's free faces can set its gap. The melt's height is fixed by an assumed volume for each oxide, which the added thickness mostly repeats.", "note": "This is one small glass. Its step scatters from glass to glass by 0.6 to 1.2 V, depending on the layer, so only the mean of many is a prediction. A state's shares are as the DFT code divides it among the atoms, and another division would give other shares.", "zero_of_the_shifts": "The blank only adds HfO₂ to HfO₂, which should shift nothing, yet its vacuum step lies 0.26 ± 0.05 V from that of the stack with no layer, for an unknown cause. So the zero of these shifts is unsure by about that much, and those from the blank were mostly more negative than the measured ones.", "threshold_shift_of_all_cells_V": {"mean": -0.741, "standard_error": 0.06, "cells": 122, "mean_from_the_stack_with_no_layer": -0.474}, "r2SCAN": {"vacuum_step_hafnia_less_silica_eV": -2.148, "slab_gap_eV": 0.957, "highest_filled_state_shares": {"O": 0.94, "Si": 0.04, "Hf": 0.0, "Po": 0.0, "Ce": 0.03}, "lowest_empty_state_shares": {"O": 0.04, "Si": 0.0, "Hf": 0.0, "Po": 0.0, "Ce": 0.95}, "threshold_shift_V": 0.598, "largest_force_left_eV_per_angstrom": 0.119, "dopants": {"Ce": {"effective_coordination_number": 5.12, "oxygen_bond_angstrom": 2.236, "share_of_its_oxygens_on_Si": 0.45, "share_of_its_oxygens_on_Hf": 0.35}, "Po": {"effective_coordination_number": 4.2, "oxygen_bond_angstrom": 2.109, "share_of_its_oxygens_on_Si": 0.29, "share_of_its_oxygens_on_Hf": 0.59}}, "Si_O_Si_bridges": 39, "oxygens_on_one_Si": 18, "O_O_bonds": 0}, "structure_from_the_learned_potentials": {"cell_angstrom": [10.5, 10.5, 30.0], "elements": "O O Si O O O O O O O Si O O O Si Si O O Si Si O O Si Si O O Si O Si Si O Si Si Si Si Si O Si Si O Si O Si O O O O O Si O O O O O O Si O O O O O O O Si O O Si O O O O O Hf O O Hf O O O O O Hf Hf Hf O Hf O O O O Hf O O O Hf O O Hf Hf O O O O O O O Hf O O O Hf Hf Hf O O O O O O O O Hf O O O Hf Hf Hf O Hf O Hf O O Hf O O O O Hf Hf Hf O O O O Po O Ce O O Ce Ce O Po O O Ce O O O O Po O Po O O O", "tags": "010111010010110100001001011111000111000000000101000011110111110111111000211212212211112222212211112211211212211121122121221121121222211211221221111111111111111111111111", "positions_angstrom": [[8.918, 8.432, 8.594], [6.229, 10.197, 12.99], [9.775, 1.052, 7.36], [9.181, 0.154, 11.604], [10.263, 2.344, 13.621], [3.517, 7.657, 14.609], [4.837, 8.443, 8.192], [9.663, 8.208, 11.139], [6.283, 1.078, 8.808], [0.777, 1.049, 6.773], [9.617, 9.246, 12.386], [5.702, 6.305, 5.763], [2.98, 1.032, 12.142], [5.084, 6.587, 10.219], [7.134, 6.383, 6.636], [3.738, 1.649, 15.678], [3.78, 4.45, 5.508], [2.109, 9.531, 5.648], [1.842, 8.138, 6.489], [5.511, 2.351, 8.162], [0.17, 2.323, 11.069], [2.535, 3.349, 7.462], [4.111, 5.93, 6.159], [8.019, 3.743, 10.642], [6.579, 3.515, 7.939], [5.186, 9.681, 17.525], [4.071, 2.188, 12.647], [2.734, 6.145, 12.075], [2.48, 0.517, 10.674], [8.375, 8.07, 10.112], [4.159, 5.885, 7.783], [8.142, 3.76, 7.661], [2.794, 3.078, 9.031], [7.197, 4.714, 17.157], [2.425, 4.612, 11.562], [10.315, 3.283, 12.297], [8.94, 2.442, 7.061], [2.239, 0.499, 6.346], [9.228, 8.556, 7.003], [8.087, 7.658, 6.234], [5.133, 6.892, 8.626], [8.111, 5.044, 6.636], [3.501, 2.99, 6.198], [4.367, 2.756, 9.231], [4.866, 2.257, 6.688], [4.281, 2.173, 14.246], [2.849, 6.98, 5.84], [6.592, 4.467, 10.89], [3.508, 9.333, 8.521], [3.264, 0.193, 7.627], [6.653, 6.576, 8.178], [2.259, 8.384, 8.058], [3.472, 5.108, 14.719], [1.027, 4.375, 12.404], [5.426, 2.009, 11.866], [7.038, 9.37, 14.056], [0.204, 7.961, 6.546], [2.316, 4.344, 9.968], [1.016, 10.358, 10.756], [7.694, 6.708, 10.698], [2.234, 2.287, 15.951], [6.315, 4.683, 18.595], [8.663, 4.085, 9.172], [10.228, 0.864, 10.545], [3.534, 9.91, 10.056], [6.388, 4.939, 15.763], [6.294, 6.03, 11.213], [2.18, 1.719, 9.624], [9.007, 4.16, 11.915], [9.102, 10.183, 6.751], [2.8, 1.732, 5.415], [9.939, 0.973, 8.98], [10.354, 8.062, 24.158], [5.147, 5.15, 20.861], [8.642, 2.736, 20.444], [6.853, 2.814, 24.16], [7.329, 10.156, 15.496], [1.606, 4.107, 24.532], [3.354, 1.338, 22.771], [5.02, 7.843, 20.626], [10.352, 9.313, 22.574], [3.354, 2.812, 24.158], [4.791, 1.216, 18.817], [10.387, 9.044, 20.478], [0.291, 2.625, 18.68], [8.781, 6.478, 19.264], [8.604, 1.668, 24.585], [3.354, 6.589, 22.773], [6.855, 6.588, 22.772], [8.602, 9.357, 24.532], [8.604, 5.476, 23.06], [3.126, 2.453, 18.857], [10.354, 6.591, 22.769], [1.602, 1.666, 24.583], [3.302, 3.801, 20.486], [8.439, 8.84, 13.424], [5.127, 10.381, 20.683], [10.395, 3.805, 20.456], [3.354, 8.062, 24.16], [5.103, 1.666, 24.584], [1.656, 10.442, 21.004], [3.27, 7.708, 18.819], [10.353, 1.34, 22.772], [6.674, 1.911, 19.156], [6.863, 7.344, 19.106], [5.104, 6.916, 24.584], [4.976, 6.419, 19.09], [6.853, 9.312, 22.576], [10.353, 4.063, 22.578], [10.476, 5.129, 18.936], [6.843, 8.947, 20.475], [5.269, 6.232, 14.713], [6.855, 8.061, 24.159], [1.636, 7.942, 20.72], [8.565, 0.036, 20.835], [5.099, 4.107, 24.533], [8.6, 4.108, 24.534], [1.278, 9.175, 16.223], [6.854, 1.339, 22.773], [1.58, 5.225, 20.926], [8.606, 6.916, 24.585], [5.104, 0.226, 23.06], [8.644, 7.97, 20.774], [10.162, 4.1, 15.683], [3.353, 4.062, 22.575], [1.589, 6.492, 19.226], [6.675, 3.628, 20.422], [1.602, 0.227, 23.057], [3.103, 10.37, 18.832], [5.103, 5.477, 23.06], [5.103, 9.356, 24.533], [8.602, 0.228, 23.06], [6.853, 4.061, 22.577], [7.493, 9.826, 18.688], [3.383, 9.075, 20.459], [1.602, 9.357, 24.531], [9.827, 1.22, 16.062], [8.557, 5.182, 20.82], [3.354, 9.311, 22.575], [10.354, 2.812, 24.16], [1.583, 1.208, 19.416], [1.603, 5.477, 23.06], [1.602, 6.916, 24.585], [4.933, 2.606, 20.581], [8.242, 5.924, 17.393], [5.854, 6.164, 12.784], [8.773, 2.699, 15.222], [7.961, 3.263, 17.119], [6.556, 0.528, 10.904], [7.927, 2.155, 10.727], [4.772, 1.811, 16.887], [3.268, 8.707, 16.713], [0.995, 0.286, 14.929], [10.378, 7.657, 18.929], [6.829, 8.653, 16.928], [0.432, 9.45, 13.315], [0.045, 10.41, 19.003], [1.279, 4.043, 17.05], [6.271, 8.055, 14.756], [7.184, 9.131, 10.31], [3.28, 5.146, 18.98], [3.497, 3.626, 12.203], [8.618, 1.144, 18.957], [5.067, 7.018, 16.957], [2.069, 6.356, 14.032], [3.284, 0.081, 15.433], [1.684, 6.066, 17.082], [1.569, 2.645, 20.89]]}, "structure_after_r2SCAN": {"cell_angstrom": [10.5, 10.5, 30.0], "elements": "O O Si O O O O O O O Si O O O Si Si O O Si Si O O Si Si O O Si O Si Si O Si Si Si Si Si O Si Si O Si O Si O O O O O Si O O O O O O Si O O O O O O O Si O O Si O O O O O Hf O O Hf O O O O O Hf Hf Hf O Hf O O O O Hf O O O Hf O O Hf Hf O O O O O O O Hf O O O Hf Hf Hf O O O O O O O O Hf O O O Hf Hf Hf O Hf O Hf O O Hf O O O O Hf Hf Hf O O O O Po O Ce O O Ce Ce O Po O O Ce O O O O Po O Po O O O", "tags": "010111010010110100001001011111000111000000000101000011110111110111111000211212212211112222212211112211211212211121122121221121121222211211221221111111111111111111111111", "positions_angstrom": [[8.918, 8.432, 8.594], [5.87, 10.056, 12.746], [9.775, 1.052, 7.36], [9.179, 0.186, 11.62], [10.236, 2.432, 13.537], [3.238, 7.842, 14.283], [4.837, 8.443, 8.192], [9.644, 8.2, 11.118], [6.283, 1.078, 8.808], [0.777, 1.049, 6.773], [9.508, 9.235, 12.349], [5.702, 6.305, 5.763], [3.078, 1.252, 11.974], [5.05, 6.566, 10.203], [7.134, 6.383, 6.636], [3.505, 1.813, 15.447], [3.78, 4.45, 5.508], [2.109, 9.531, 5.648], [1.842, 8.138, 6.489], [5.511, 2.351, 8.162], [0.2, 2.378, 11.008], [2.535, 3.349, 7.462], [4.111, 5.93, 6.159], [8.036, 3.764, 10.638], [6.579, 3.515, 7.939], [4.911, 9.815, 17.211], [4.15, 2.4, 12.506], [2.607, 6.309, 11.916], [2.485, 0.572, 10.624], [8.345, 8.068, 10.087], [4.159, 5.885, 7.783], [8.142, 3.76, 7.661], [2.794, 3.078, 9.031], [6.946, 5.022, 16.872], [2.448, 4.733, 11.462], [10.36, 3.359, 12.204], [8.94, 2.442, 7.061], [2.239, 0.499, 6.346], [9.228, 8.556, 7.003], [8.087, 7.658, 6.234], [5.133, 6.892, 8.626], [8.111, 5.044, 6.636], [3.501, 2.99, 6.198], [4.367, 2.756, 9.231], [4.866, 2.257, 6.688], [4.082, 2.478, 14.118], [2.849, 6.98, 5.84], [6.604, 4.466, 10.892], [3.508, 9.333, 8.521], [3.264, 0.193, 7.627], [6.653, 6.576, 8.178], [2.259, 8.384, 8.058], [2.977, 5.303, 14.673], [1.103, 4.399, 12.368], [5.611, 2.152, 12.001], [6.776, 9.376, 13.814], [0.204, 7.961, 6.546], [2.264, 4.366, 9.902], [1.023, 10.438, 10.852], [7.673, 6.703, 10.691], [2.008, 2.453, 15.796], [6.064, 5.012, 18.29], [8.663, 4.085, 9.172], [10.213, 0.907, 10.547], [3.495, 9.91, 10.052], [6.092, 5.069, 15.502], [6.265, 6.024, 11.171], [2.141, 1.71, 9.53], [9.044, 4.246, 11.89], [9.102, 10.183, 6.751], [2.8, 1.732, 5.415], [9.939, 0.973, 8.98], [10.049, 8.457, 23.773], [4.813, 5.53, 20.482], [8.398, 3.09, 20.059], [6.549, 3.209, 23.775], [7.096, 10.283, 15.172], [1.302, 4.502, 24.147], [3.049, 1.734, 22.386], [4.727, 8.25, 20.277], [10.047, 9.709, 22.189], [3.049, 3.208, 23.773], [4.52, 1.598, 18.604], [10.054, 9.475, 20.095], [0.051, 3.055, 18.3], [8.491, 6.851, 18.904], [8.299, 2.064, 24.2], [3.049, 6.985, 22.388], [6.55, 6.984, 22.387], [8.297, 9.752, 24.147], [8.299, 5.872, 22.675], [2.872, 2.867, 18.498], [10.05, 6.986, 22.384], [1.298, 2.062, 24.198], [3.006, 4.193, 20.126], [8.213, 8.859, 13.252], [4.844, 10.775, 20.331], [10.119, 4.194, 20.051], [3.049, 8.458, 23.774], [4.799, 2.062, 24.199], [1.338, 10.847, 20.617], [2.986, 8.06, 18.509], [10.048, 1.735, 22.387], [6.409, 2.276, 18.817], [6.557, 7.692, 18.781], [4.8, 7.312, 24.199], [4.677, 6.774, 18.77], [6.548, 9.708, 22.191], [10.048, 4.459, 22.193], [10.17, 5.568, 18.582], [6.564, 9.331, 20.108], [4.954, 6.364, 14.516], [6.55, 8.457, 23.774], [1.305, 8.353, 20.339], [8.282, 0.407, 20.464], [4.795, 4.503, 24.148], [8.296, 4.504, 24.149], [1.026, 9.549, 16.176], [6.549, 1.735, 22.388], [1.307, 5.626, 20.538], [8.301, 7.312, 24.2], [4.799, 0.622, 22.674], [8.347, 8.333, 20.41], [10.224, 4.448, 15.418], [3.049, 4.458, 22.189], [1.246, 6.921, 18.861], [6.434, 3.967, 20.082], [1.298, 0.622, 22.672], [2.839, 10.765, 18.505], [4.799, 5.872, 22.675], [4.798, 9.752, 24.148], [8.298, 0.623, 22.674], [6.549, 4.457, 22.191], [7.242, 10.184, 18.305], [3.067, 9.456, 20.096], [1.297, 9.753, 24.145], [9.484, 1.539, 15.924], [8.229, 5.544, 20.436], [3.049, 9.707, 22.19], [10.049, 3.208, 23.775], [1.302, 1.618, 19.022], [1.298, 5.872, 22.675], [1.298, 7.312, 24.2], [4.647, 2.995, 20.274], [7.908, 6.314, 17.019], [5.729, 6.181, 12.705], [8.746, 3.146, 15.012], [7.842, 3.647, 16.873], [6.56, 0.581, 10.867], [8.028, 2.182, 10.757], [4.548, 1.974, 16.642], [3.054, 8.885, 16.374], [0.689, 0.511, 14.803], [10.044, 8.09, 18.545], [6.617, 8.9, 16.657], [0.259, 9.354, 13.375], [-0.264, 10.849, 18.623], [1.47, 4.481, 16.672], [6.037, 8.099, 14.59], [7.191, 9.14, 10.313], [2.935, 5.488, 18.552], [3.658, 3.868, 12.017], [8.363, 1.549, 18.532], [4.729, 7.149, 16.668], [1.752, 6.616, 13.742], [3.023, 0.279, 15.103], [1.462, 6.589, 16.711], [1.288, 3.03, 20.524]]}, "run_times": ["melt and quench of 2 cells with the learned potential PET-MAD, 64 runs (168 atoms): 2,161 to 6,933 s each on 4 vCPUs (AMD EPYC, Intel Xeon).", "r²SCAN relaxation, 127 runs (168 atoms): 713 to 6,654 s each on 16 vCPUs (AMD EPYC, Intel Xeon).", "HSE06 single point, 4 runs (168 atoms): 959 to 1,657 s each on 16 vCPUs (AMD EPYC, Intel Xeon).", "r²SCAN relaxation, with no result as it passed its time limit: 21,604 s on 16 vCPUs (Intel Xeon)."]}